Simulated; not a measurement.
{"formula": "MgRh4Zn7", "space_group": "P-1", "property": "orbital make-up of the electronic states", "method": {"name": "r²SCAN, with Löwdin's projections of the states", "program": "our DFT code", "known_error": "In our tests on 61 crystals, our DFT code and VASP agreed within 0.05 eV on a centre and 1 point on a share nine times in ten, but another choice of orbitals often changes a share by 10 to 60% of itself, and typically moves a centre by 0.1 eV, or by 0.3 for an early metal's d and 0.7 for a metal's p."}, "notes": ["Our DFT code projects the states on free atoms' orbitals, made orthogonal by Löwdin's method, and our own script averages over energy, so counts and shares are approximate.", "A shell's centre is the mean energy of the middle 80% of its filled states, over all its element's atoms, and its marks are the means around their 10% and 90% points. Its count includes its share of the bonds, so a formally empty shell has one too.", "In our tests against measurement (in arXiv:1505.05245 and arXiv:2007.11150), r²SCAN put the d states of Zn and Cd 1.6 to 3.2 eV too high.", "Energies are from the Fermi level, and states are counted down to −12 eV, or −17 for Zn 3d. A shell may have gaps between its marks, so its centre is a mean and needn't be a level. Weight in a distant band can pull a mark far out, and the centre too.", "Densities of states are of both spins, and are converged to about 5%, except beside narrow peaks and in dips. Those at the Fermi level are averaged over about 0.1 eV, so beside a steep edge they take in its tail."], "caution": "Some of these results are doubtful; see the notes after them.", "values": {"filled_shells": {"Rh 4d": {"electrons_per_atom": 8.8, "centre_eV": -2.23, "lower_mark_eV": -4.6, "upper_mark_eV": -0.8}, "Zn 3d": {"electrons_per_atom": 10.0, "centre_eV": -7.41, "lower_mark_eV": -7.9, "upper_mark_eV": -6.8}}, "states_at_the_fermi_level_per_eV_per_atom": 0.31, "mean_states_per_eV_per_atom_in_ranges_from_the_fermi_level": {"−1.5 to 0 eV": 0.74, "−0.3 to 0 eV": 0.34, "0 to 0.3 eV": 0.32, "0 to 1.5 eV": 0.34}, "shares_at_the_fermi_level_percent": {"Rh 4d": 52, "Zn 3d": 2, "the rest": 47}, "states_at_the_fermi_level_per_eV_per_atom_of_its_element": {"Rh 4d": 0.47, "Zn 3d": 0.009}}, "structure": {"cell": {"a": 5.212, "b": 5.745, "c": 6.27, "alpha": 74.95, "beta": 80.86, "gamma": 67.96}, "sites": [["Mg", "1a", 0, 0, 0], ["Rh", "2i", 0.1821, 0.3417, 0.6925], ["Rh", "2i", 0.3875, 0.8156, 0.6835], ["Zn", "1d", 0.5, 0, 0], ["Zn", "2i", 0.1132, 0.1705, 0.3664], ["Zn", "2i", 0.2503, 0.4909, 0.0188], ["Zn", "2i", 0.3158, 0.6547, 0.3527]], "relaxed_in": "r²SCAN", "starting_structure": "a calculated one from the Alexandria database"}, "ground_state": {"method": "r²SCAN", "program": "our DFT code", "energy_above_hull_meV_per_atom": 104, "magnetic_order": "none"}, "notes_on_the_results": {"notes": ["Within 1.5 eV of the Fermi level the density of states, per eV and atom and averaged over about 0.1 eV, is highest (1.34) at the lower end of that range. Within 1.5 eV of the Fermi level it is lowest (0.29) at +0.85 eV.", "The rest of the states lies in shells that aren't named, such as most elements' outer s, or in no orbital, as between the atoms. At the Fermi level it is so large that the named shells are a poor description. Most metals' empty p shells aren't projected on, so their neighbours' counts and shares take in part of that weight."]}, "run_times": {"this_property": ["Our DFT code, r²SCAN single point with density of states (12 atoms, 336 k-points, 2,002-point k-mesh for the density of states): 1.7 min on 16 vCPUs (Intel Xeon)."]}}